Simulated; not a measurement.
{"property": "core-level binding energies and their shifts (XPS)", "surface": "bare Pt(111)", "species": "OH (hydroxyl radical), adsorbed whole. Its O is bonded to 2 Pt of the surface.", "structure_from": "r²SCAN+rVV10 in our DFT code relaxed it, after a search with a learned potential. It's the lowest structure found in which the adsorbate stays whole, and its reactions, which may lead lower, weren't searched for. In that functional it lies at -2.33 eV from the clean slab and the free adsorbate.", "series": ["Core levels after adsorption of OHx on bare Pt(111), changing the number of H", "Core levels after adsorption of the radicals CH3, NH2, OH and F on bare Pt(111), changing the element", "Core levels after adsorption of OH on the close-packed faces of bare metals, changing the metal"], "slab": "The slab was cut from the bulk crystal, with 4 atomic layers. The lowest 2 are held at the bulk's places. Here its cell has 64 Pt, O and H in all, on 1.07 nm², which makes 0.94 of the added species per nm².", "definition": "A binding energy is the energy that takes one electron out of that atom's core shell, with the other electrons relaxed and the nuclei held, as in the main line of an X-ray photoelectron spectrum (XPS). It counts from the Fermi level. For a shift from a gas, the clean face's work function is added. A shift is this line less the other, so that a positive one is a higher binding energy. Its initial-state part is the change in the depth of the shell's Kohn–Sham level without a hole, and its final-state part is the rest, which is negative where the hole is better screened. Satellites, multiplets and vibrations are left out.", "method": "Plane-wave PAW DFT in VASP 6.6.1, in r²SCAN, RPBE and PBEsol, all on that one structure, with a cutoff of 450 eV, real-space projectors, Gaussian smearing of 0.15 eV, a Γ-centred 3×3 mesh, and the Coulomb kernel cut off across the vacuum. The PAW files are Pt, O and H. Each energy is the difference of two self-consistent total energies, with and without the hole (ΔSCF). The hole is spherical and has no spin, and the rest of the core is frozen. The runs have no spin. The electron goes to the Fermi level. Our own classical correction, for a charge and its mirror image with the calculated dipole, takes out the repulsion of the hole's periodic images. Charges are Bader's, from critic2, and count the hole's own. They're only a rough guide to a shift, since a hole makes its atom's basin swell, and the border between two atoms of one element moves easily. So a species' gain of Bader electrons overstates what the hole draws from the slab, most of all where its atom is bonded to the surface. A bond here is a distance within about 0.4 Å of the sum of two covalent radii.", "scale": "The calculation gives only differences, so each functional is made to match one measured line of each element, which no shift depends on: O 1s at 539.9 eV in H2O gas (as given by Ozaki et al., 2016); Pt 4f7/2 at 71.07 eV from the Fermi level in platinum (as given by NIST Technical Note 1289).", "known_errors": "Our lab check was on faces of metals, clean and with atoms or small molecules. r²SCAN missed 19 measured shifts of the substrate's own top atoms by 0.07 eV on average, or 20% of their mean size (RPBE by 0.06 eV and PBEsol by 0.06 eV), and by 0.1 at most, and had the right sign in 15 of the 15 of 0.2 eV or more. It missed 34 binding energies by 0.20 eV on average, or 0.05% (RPBE by 0.26 eV and PBEsol by 0.27 eV), and by 0.7 at most. In a change of those from one species or surface to another it missed by 0.29 eV, or 23% of the changes' mean size. That met our own marks. On the molecules by which we chose the PAW files, r²SCAN's shifts differed on average from those of all-electron PySCF, whose whole core relaxes, by 0.03 eV for O (2%; 8 molecules; 0.05 eV in the final-state part alone) and 0.03 eV for Pt (2%; 3 molecules; 0.05 eV in the final-state part alone). In tests on Al, Cu or Ru, a line moved by 0.02 eV on average and 0.07 at most with the holes twice as far apart, at the same coverage (6 holes, in PBEsol); by 0.01 eV on average and 0.02 at most with a finer k-mesh (6 holes, in PBEsol); by 0.04 eV on average and 0.14 at most with a cutoff of 600 eV and exact projectors (6 holes, in r²SCAN). At the top of a tall species the holes' distance moved one by 0.11 eV. No thicker slab of a metal was tested. No shift of a surface species from a free molecule was checked against measurements, and such a one also has the error of the face's vacuum level. The lines are for this coverage, and include the field of the species in the other cells. In three PBEsol tests outside metals, a quarter of the coverage moved a line by 0.14 to 0.37 eV, or 14 to 27% of the species' change to the vacuum level. A line also depends on its structure: bonds 0.02 Å shorter moved one molecule's Hf 4f by 0.22 eV.", "substrate": {"about": "Its own lines are of a hole in a supercell of 64 atoms of the bulk crystal, at the slab's calculated lattice. The scales' crystals have lattices of their own, so even a pure metal's line can differ a little from the one that sets its scale.", "binding_energy_eV": {"Pt 4f7/2": {"r²SCAN": 71.06, "RPBE": 71.06, "PBEsol": 71.06}}, "clean_face's_work_function_eV": {"r²SCAN": 5.79, "RPBE": 5.53, "PBEsol": 5.84}, "work_function_with_the_species_in_r²SCAN_eV": 5.55}, "lines": [{"line": "O 1s", "atom": "O1", "which_is": "O in OH, bonded to H, and to 2 Pt of the surface", "atoms_like_it_with_itself": 1, "bond_lengths_ang": {"H": [0.97], "surface Pt": [2.13, 2.13]}, "height_over_the_clean_face's_outermost_heavy_atom_ang": 1.6, "binding_energy_eV": {"r²SCAN": 530.41, "RPBE": 530.49, "PBEsol": 530.59}, "shifts": [{"from": "free H2O's O bonded to 2 H", "eV": {"r²SCAN": -3.71, "RPBE": -3.87, "PBEsol": -3.47}, "initial-state_part_in_r²SCAN_eV": 2.09, "final-state_part_in_r²SCAN_eV": -5.8}], "in_r²SCAN": {"bader_charge_without_and_with_the_hole_e": [-0.99, -0.79], "species'_gain_of_bader_electrons_with_the_hole": 0.61, "correction_for_the_hole's_images_already_included_eV": -0.01}}, {"line": "Pt 4f7/2", "atom": "Pt2", "which_is": "surface Pt bonded to 9 Pt, and to O of the species", "atoms_like_it_with_itself": 2, "bond_lengths_ang": {"Pt": "2.69 to 2.95", "species O": [2.13]}, "height_over_the_clean_face's_outermost_heavy_atom_ang": 0.0, "binding_energy_eV": {"r²SCAN": 71.13, "RPBE": 71.09, "PBEsol": 71.09}, "shifts": [{"from": "the substrate's own line", "eV": {"r²SCAN": 0.07, "RPBE": 0.03, "PBEsol": 0.03}, "initial-state_part_in_r²SCAN_eV": -0.01, "final-state_part_in_r²SCAN_eV": 0.08}], "in_r²SCAN": {"bader_charge_without_and_with_the_hole_e": [0.15, 0.17], "correction_for_the_hole's_images_already_included_eV": 0.0}}], "agreement_of_the_functionals": {"shifts_whose_sign_they_agree_on": 1, "shifts_whose_sign_they_disagree_on": 0, "other_shifts_within_0.1_eV_of_zero_in_one_or_more": 1, "their_mean_span": "0.22 eV, or 12% of the shifts' mean size"}, "clean_face's_top_atoms'_binding_energies_in_r²SCAN_eV": ["Pt bonded to 9 Pt, 0.0 Å deep: 70.72", "Pt bonded to 12 Pt, 2.3 Å deep: 71.01"], "structure": {"about": "In Å, with z along the outward normal. The atoms with lines are numbered, and the rest of the species and the slab's nearest atoms follow.", "cell_ang": [[11.102, 0.0, 0.0], [-5.551, 9.615, 0.0], [0.0, 0.0, 19.0]], "atoms": ["O1 0.00 0.00 0.00", "Pt2 1.43 0.27 -1.56", "H 0.00 0.82 0.52", "Pt -1.43 0.27 -1.56", "Pt 2.73 0.95 -3.81", "Pt 2.80 2.65 -1.59", "Pt 4.19 0.20 -1.59", "Pt 0.00 2.69 -1.65", "Pt 2.78 -2.21 -1.62", "Pt 0.00 0.97 -3.89", "Pt 0.00 -2.30 -1.68", "Pt 1.39 -1.43 -3.89"]}, "run_times": ["the ground state of a slab in VASP, in PBEsol and then RPBE and then r²SCAN (66 atoms): 1,210 s on 16 vCPUs (Intel Xeon).", "a core hole of a slab in VASP, in PBEsol and then RPBE and then r²SCAN, 2 runs (66 atoms): 1,185 to 1,612 s each on 16 vCPUs (AMD EPYC, Intel Xeon)."]}